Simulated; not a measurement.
{"formula": "MgSO4·H2O", "space_group": "C2/c", "property": "point defect", "of": {"defect": "Mg vacancy"}, "method": {"name": "r²SCAN supercell at one k-point, searched from several starting structures in PBEsol, corrected for its size, and set against HSE06's band edges", "program": "VASP 6.6.1, with our DFT code for the band edges and the permittivity, and pydefect 0.10.1 for the correction", "known_error": "This sort of defect wasn't checked systematically, but donors' levels deeper than 0.1 eV were 0.4 eV from measured ones on average, and anion vacancies' 0.6 eV, and localised holes were up to 0.8 eV too deep; formation energies were 0.5 eV off for Schottky and Frenkel pairs, nearly all in halides, and a like calculation of neutral oxygen vacancies was 0.8 eV off."}, "notes": ["Charges from +4 to −2 were calculated, in a supercell of 90 atoms whose images lie 10.3 Å apart. There, at one mean-value k-point, away from Γ, VASP relaxed 41 defect structures with PBEsol, and then, with r²SCAN, the best at each charge that the defect held. A relaxation stops, often at its first step in the second functional, once it is predicted to gain under 4 meV more in the first or 8 meV in the second, and that gain is counted. One that runs out of steps may have up to 50 meV left. The size correction (after Kumagai and Oba) uses a static permittivity of 4.5 to 7.8 by axis.", "The remaining notes are on the crystal's structure and ground state.", "The gap in r²SCAN is typically 20 to 30% too narrow, by our tests."], "caution": "Some of these results are doubtful; see the notes after them.", "values": {"host_band_gap_eV": 7.67, "stable_charges": null, "transition_levels": [{"charges": "+2/+1", "above_valence_band_eV": 0.3, "below_conduction_band_eV": 7.37}, {"charges": "+1/0", "above_valence_band_eV": null, "below_conduction_band_eV": null}, {"charges": "0/-1", "above_valence_band_eV": null, "below_conduction_band_eV": null}, {"charges": "-1/-2", "above_valence_band_eV": 2.92, "below_conduction_band_eV": 4.75, "kind": "hole localised at the defect"}], "formation_energy_with_fermi_level_at_valence_band_top_eV": {"+3": null, "+2": 2.65, "+1": 2.95, "0": null, "-1": 4.62, "-2": 7.54}, "formation_energy_with_fermi_level_in_mid_gap_eV": -0.13, "growth_for_these_energies": {"favours_the_defect": "most", "chemical_potentials_from_elements_at_0_K_eV": {"Mg": -6.52}, "in_equilibrium_with": ["O₂ gas at 1000 K and 1 bar", "solid Mg(HSO₄)₂·H₂O from the Materials Project"]}, "opposite_growth": {"chemical_potentials_from_elements_at_0_K_eV": {"Mg": -4.36}, "in_equilibrium_with": ["H₂ gas at 1000 K and 1 bar", "solid Mg₃(SO₄)₂(OH)₂"], "adds_to_formation_energy_eV": 2.16}, "unpaired_electrons": {"+2": 0, "+1": 1, "0": 0, "-1": 1, "-2": 0}, "capture_of_a_carrier": {"charge_before": -1, "captures": "electron", "zero_phonon_line_eV": 4.75, "relaxation_energy_eV": 1.63, "mean_phonon_energy_meV": 99, "huang_rhys_factor": 16.5, "classical_barrier_to_nonradiative_capture_eV": 1.5, "emission_peak_if_radiative_eV": 3.12, "emission_width_at_300_K_eV": 0.96}}, "structure": {"cell": {"a": 6.783, "b": 7.775, "c": 7.507, "beta": 116.09}, "sites": [["Mg", "4c", 0.25, 0.25, 0], ["H", "8f", 0.0875, 0.0439, 0.7057], ["S", "4e", 0, 0.4113, 0.25], ["O", "4e", 0, 0.8812, 0.25], ["O", "8f", 0.0259, 0.3037, 0.1013], ["O", "8f", 0.1972, 0.477, 0.8466]], "relaxed_in": "r²SCAN", "starting_structure": "a measured one from the Crystallography Open Database"}, "ground_state": {"method": "r²SCAN", "program": "our DFT code", "energy_above_hull_meV_per_atom": 0, "magnetic_order": "none"}, "notes_on_the_results": {"notes": ["Aligned by the mean electrostatic potential, HSE06's valence-band top lies 0.86 eV below r²SCAN's, and its conduction-band bottom 0.39 eV above r²SCAN's, whose gap is 6.43 eV with the supercell's settings. Unless it is said below, a deep level stays put while those edges move, so its depth changes by that edge's shift.", "The charges' crossing (+1/−2) lies 1.53 eV above the valence-band top. At the level (−1/−2) the hole is localised on a pair of O that were 2.42 Å apart. Its energy is taken from the orbital that it empties, in the distorted cell with that orbital filled, since r²SCAN would spread it out, and moves with the valence-band top from r²SCAN to HSE06.", "At a charge of −2, one H atom nearby moves 1.4 Å towards the site, and then has 1 O at 0.97 Å. At a charge of +1, with one unpaired electron and 64% of the atoms' spin on one O, one H atom nearby moves 2.6 Å, into the empty site, and then has 1 O at 1.03 Å, while one other H atom moves 2.2 Å, and two O have formed a bond of 1.34 Å. At a charge of +2, one H atom nearby moves 3.5 Å, into the empty site, and then has 1 O at 1.01 Å, while one other H atom moves 2.2 Å, and 3 atoms have between them formed 2 O–O bonds of 1.38 to 1.56 Å. At a charge of −1 the defect has the localised hole. It is shared by two O, which close from 2.42 to 2.22 Å and hold 66% and 26% of its orbital. Farther out, two H at 2.45 Å move most, by 0.42 to 0.48 Å.", "At a charge of 0 it or the atoms near it can rearrange, but the best such structure that was found misses being stable by 0.25 eV where it comes nearest: one H atom nearby moves 2.2 Å, and then has 1 O at 1.02 Å, while one other H atom moves 1.6 Å towards the site, and two O have formed a bond of 1.45 Å.", "At a charge of −1 the defect can capture an electron from the conduction-band bottom, which frees 4.75 eV. The atoms then move, by 2.3 amu^½ Å in mass-weighted distance, and give 1.63 eV to phonons, so the emission peaks at 3.12 eV. Of that relaxation, 0.47 eV is the correction for the cell's size, mostly for the ions' polarisation beyond it. The motion and its forces are only those within the cell. By the forces that set off that motion, the phonons' mean energy is 99 meV, and so the Huang–Rhys factor is 16. That makes the band 0.94 eV wide at half its height in the cold, and 0.96 eV at 300 K. The two states' parabolas cross 1.5 eV up, which is the classical barrier to capture without light. Any error in HSE06's gap passes into these energies. Stiff modes rule the phonons' mean energy, so the Huang–Rhys factor is a lower bound. The electron is taken from its band's edge, though by this method it first traps itself in this crystal, by 1.96 eV, which would lower the zero-phonon line by as much. In our tests in GaN, this method's emission peaks were 0.15 to 0.9 eV too low.", "At a charge of +4 and +2 at least one starting structure didn't settle, or rearranged the whole cell, and is left out. At a charge of 0 or above, the vacancy's holes can bond the anions around it in many ways. So further starting structures brought those anions together, or moved one towards the empty site. The most promising new structures, if any, were also relaxed in r²SCAN, and count where it finds them clearly lower. A still lower one isn't ruled out. That near the valence-band top, and at so high a charge, (+2/+1) may not lie in the gap at all, given the error of the correction for the cell's size.", "Where this defect's charge is +3 or +2, an atom has left its site, or a carrier lies some way off, so the defect has no clear centre. The size correction's point charge is then put at whichever of several places, among the defect's parts, makes the correction largest. One point charge describes so extended a defect only roughly, so those energies and their levels are less sure.", "The closed shell at a charge of 0 came out unstable beside a stable open one, from whose structure it wasn't started. So a lower form or spin of it may have been missed, and its energy and levels aren't settled. By this method a hole also traps itself in the perfect crystal, by 0.91 eV, so no more than the rest of its depth binds it to the defect.", "These numbers aren't settled, and are only for information. The charges that came out stable are +2, +1, −1 and −2. With the Fermi level at the valence-band top, the formation energy came out at 4.03 eV at a charge of 0. Counted from the valence-band top, the runs put the level (+1/−1) at 0.84 eV.", "H₂ and O₂ are taken as no richer than at 1000 K and 1 bar, and all else is at 0 K. With the Fermi level less than 3.90 eV below the conduction-band bottom its energy is below zero, so it would form until it had pushed the Fermi level back.", "At a charge of +3, where it isn't stable, the last carriers may be the band's own, which only so small a cell holds near the defect. The size correction reaches 2.4 eV, so the energy at a charge of +3 and −2 is less sure. The level (+2/+1) lies inside r²SCAN's own valence band, and would leave the gap if it moved with that edge to HSE06's. By this method, the last hole at a charge of +2 is bound hardly more deeply, if at all, than one that traps itself in the perfect crystal, which gains 0.91 eV with its self-interaction avoided. So it may belong or pass to the host, and that charge may not be stable. Only the nearest neighbours are listed, so longer bonds may be left out. HSE06 often makes so wide a gap too narrow, by a few tenths of an eV or, in the widest, by over 2 eV, so levels may lie further from one edge or both than is given, and one just inside the true gap may be missed. The edges' error also passes into the formation energies of charged states, and of those with a shallow or localised carrier.", "At one or more charges, the potentials at the distant atoms, on which the correction for the supercell's size is aligned, disagree among themselves. So that correction is unusually uncertain there, and the values that it's likeliest to spoil aren't given."]}, "run_times": {"this_property": ["Our DFT code, r²SCAN single point (18 atoms, 63 k-points): 14 s on 4 vCPUs (Intel Xeon).", "Our DFT code, HSE06 single point (18 atoms, 30 k-points): 28 s on 16 vCPUs (Intel Xeon).", "Our DFT code, r²SCAN single point with band energies (18 atoms, 135 k-points, bands at 4 k-points): 21 s on 4 vCPUs (Intel Xeon).", "Our DFT code, r²SCAN DFPT Γ-point phonons, permittivity and Born charges with their ground state (18 atoms, 63 k-points, further k-points of its own for the field's response): 24 s on 16 vCPUs (AMD EPYC).", "pydefect, finite-size charge corrections, 44 runs: 2 to 6 s each on 4 vCPUs, summing to 2.0 min.", "Its runs, timed or not, include those on the perfect crystal, and any on an element, but not those behind its hull of competing phases."]}}